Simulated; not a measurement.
{"formula": "BaO3", "space_group": "Aea2", "property": "surface energy and band edges", "of": {"face": "(1 0 0)", "termination": "O, with BaO at 0.54 Å beneath it as cut"}, "method": {"name": "r²SCAN on a slab, with HSE06 for the band edges that are marked so", "program": "dft", "known_error": "In our tests on ten faces, ionisation energies were on average 0.4 eV off in HSE06 and 0.8 in r²SCAN, and up to 1.1 and 1.7 too low (MgO), and seven faces' affinities 0.3 and 0.4 eV off on average, and up to 0.9 and 1.2; the surface energy is untested."}, "notes": ["The cut breaks 17.5 Ba–O (2.69 to 2.94 Å) bonds per nm², for the two new faces together.", "The slab is bare and stoichiometric. A learned potential (PET-OMat) chose its cut and starting positions, from which r²SCAN relaxed it, with its middle held. A reconstruction may have been missed.", "The remaining notes are on the crystal's structure and ground state.", "The gap in r²SCAN is typically 20 to 30% too narrow, by our tests."], "values": {"surface_energy_J_per_m2": 0.44, "ionisation_energy_eV": 3.9, "electron_affinity_eV": 0.91, "ionisation_energy_hse06_eV": 4.79, "electron_affinity_hse06_eV": 0.3, "gap_at_face_eV": 2.99, "tensile_surface_stress_averaged_over_directions_N_per_m": 0.7, "outer_atoms_move_out_from_slab_middle_A": {"O": -0.17}}, "structure": {"cell": {"a": 5.863, "b": 7.225, "c": 6.33}, "sites": [["Ba", "4a", 0, 0, 0], ["O", "4a", 0, 0, 0.4721], ["O", "8b", 0.093, 0.1436, 0.6061]], "relaxed_in": "r²SCAN", "starting_structure": "a calculated one from the Open Quantum Materials Database", "slab": {"atoms": 32, "thickness_A": 23.5, "surface_cell": {"a": 4.8, "b": 4.8, "gamma": 97.6}}}, "ground_state": {"method": "r²SCAN", "program": "dft", "energy_above_hull_meV_per_atom": 103, "magnetic_order": "none"}, "run_times": {"this_property": ["The learned potential PET-OMat, first guess at the structure, which DFT may not use (8 atoms): 9 s on 4 vCPUs (Intel Xeon).", "The learned potential PET-OMat, screening and relaxations of candidate slabs, 3 runs (at most 128 atoms): from 47 s (1 face) to 5.3 min (12 faces) on 16 vCPUs (AMD EPYC), summing to 7.8 min.", "r²SCAN relaxation in a fixed cell, 2 runs (cell with vacuum): 61 s (32 atoms, 9 k-points, 6 steps) and 3.7 min (24 atoms, 16 k-points, 7 steps) on 4 vCPUs.", "r²SCAN single point, 4 runs: from 5 s (8 atoms, 5×5×5 k-mesh) to 55 s (32 atoms, 16 k-points, cell with vacuum) on 4 vCPUs, summing to 2.0 min.", "r²SCAN relaxation in a fixed cell, 8 runs (cell with vacuum): from 27 s (48 atoms, 9 k-points, 3 steps) to 4.8 min (80 atoms, 25 k-points, 8 steps) on 16 vCPUs, summing to 15 min.", "r²SCAN single point, 12 runs: from 21 s (16 atoms, 896 k-points) to 10 min (80 atoms, 64 k-points, cell with vacuum) on 16 vCPUs, summing to 39 min.", "r²SCAN single point, 4 runs: from 13 s (24 atoms, 9 k-points, cell with vacuum) to 78 s (48 atoms, 16 k-points, cell with vacuum) on 4 vCPUs (Intel Xeon), summing to 2.0 min.", "r²SCAN single point with band energies, 3 runs (cell with vacuum): from 40 s (32 atoms, 25 k-points, bands at 38 k-points) to 6.7 min (80 atoms, 64 k-points, bands at 20 k-points) on 16 vCPUs (Intel Xeon), summing to 8.7 min.", "r²SCAN single point with band energies (8 atoms, 64 k-points, bands at 1 k-point): 9 s on 4 vCPUs (Intel Xeon 6975P-C).", "HSE06 single point (8 atoms, 64 k-points): 27 s on 16 vCPUs (Intel Xeon).", "HSE06 single point, 4 runs (cell with vacuum): from 17 s (32 atoms, 6 k-points) to 3.9 min (48 atoms, 9 k-points) on 16 vCPUs, summing to 8.2 min.", "Together these used 22 vCPU-hours.", "These runs were for 4 cuts of its faces together."]}}